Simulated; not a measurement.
{"formula": "Na3Ce2TiSe6", "space_group": "C2/m", "property": "magnetic ground state among collinear orders", "method": {"name": "r²SCAN+rVV10", "program": "dft", "known_error": "On compounds of Ce, Yb and the actinides in our tests, it told rightly whether a magnet has a net moment or is an antiferromagnet in 29 of 41, and gave moments to 30 of 43 that have no magnetic order. Its competing phases and elements may have used any of our builds. Put on one zero, their energies agreed within 0.13 meV per atom in nine of ten, but about one magnetic run in fifty ended in another state."}, "notes": ["The moments are spins alone, and a site's is that within a sphere whose radius is about 0.4 of its atom's shortest bond.", "A label such as Se1 counts that element's sites, in the structure's order.", "r²SCAN leaves the 4f electron of trivalent Ce at the Fermi level, which can make an insulator a metal. A partly filled 4f shell has several states in r²SCAN, and a calculation can end in one that is up to 0.1 eV per atom above the lowest.", "Beside the open 4f shell of trivalent Ce, Eu or Yb, the gap in r²SCAN+rVV10 usually opens at the 4f levels, and was 4 to 8 times too narrow in our tests on five oxides.", "The moment on Ce is the spin alone, without the orbital moment, which opposes the spin and is usually larger."], "caution": "Some of these results are doubtful; see the notes after them.", "values": {"magnetic_order": "ferromagnetic", "kind_of_order_is_decided_in_this_method": false, "net_moment_μB_per_formula_unit": 3.0, "magnetisation_T": 0.11, "site_moments_μB": {"Ce": 1.01, "Ti": 0.86, "Se1": -0.03}, "list_of_orders": [{"order": "spins opposed in none of the Ti–Ti pairs at 7.15 Å, all at 7.25 Å and none of the Ce–Ce pairs at 4.12 Å", "energy_meV_per_magnetic_atom": -0.1}, {"order": "parallel spins", "energy_meV_per_magnetic_atom": 0}, {"order": "spins opposed in all of the Ti–Ti pairs at 7.15 Å, none at 7.25 Å and all of the Ce–Ce pairs at 4.12 Å", "energy_meV_per_magnetic_atom": 0.5}, {"order": "Ce opposed to Ti", "energy_meV_per_magnetic_atom": 5.7}]}, "structure": {"cell": {"a": 7.186, "b": 12.374, "c": 7.251, "beta": 108.99}, "sites": [["Na", "2a", 0, 0, 0], ["Na", "4g", 0, 0.3304, 0], ["Ce", "4h", 0, 0.1687, 0.5], ["Ti", "2d", 0, 0.5, 0.5], ["Se", "4i", 0.2736, 0, 0.7247], ["Se", "8j", 0.2341, 0.346, 0.7345]], "relaxed_in": "r²SCAN+rVV10", "starting_structure": "a calculated one from the Alexandria database"}, "ground_state": {"method": "r²SCAN+rVV10", "program": "dft", "energy_above_hull_meV_per_atom": 40}, "notes_on_the_results": {"notes": ["By their coarse meshes of k-points, the list's energies can be several meV off.", "The magnetic order is undecided, since the lowest states are too close to rank with confidence. One of them has opposed spins and no net moment, and the values are for another.", "This is the lowest state found from 15 collinear starts. The list's distances and energies, per Ce or Ti atom, are from rougher runs with fewer k-points, on the structure relaxed from parallel spins. With the full k-points, and relaxed only where that promised a gain, the best other state lies within 0.1 meV per Ce or Ti atom of it. The gap depends on the order: in r²SCAN+rVV10 and on the same k-points, another state, with opposed spins and no net moment, has a gap that is 0.08 eV wider. The list leaves out further states, from +0.6 up."]}}